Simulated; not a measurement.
{"step": "C2H4* → CH2CH* + H*", "face": "RhAl(110)", "about": "Part of a network of reactions for the thermal atomic layer deposition of RhAl on itself. The slab was cut from the crystal at rev-vdW-DF2's lattice (a = 2.990 Å), and is 6.4 Å thick, with its lowest 50% of atoms held and Al and Rh outermost. In rev-vdW-DF2 it had the lowest surface energy of 8 endings of 5 low-index faces that aren't polar, each in its smallest cell, at chemical potentials midway between those of the film's equilibria with its two neighbouring solids. In rev-vdW-DF2's tests of this slab with Cl, CO and an adatom, a finer k-mesh than the energies' moved an energy of adsorption by up to 0.04 eV (2.3%), a wider cell (where the site was the same) by 0.009 eV (0.5%), and more held layers by 0.06 eV (3.7%), where the percentages are of those energies' mean size.", "method": "Plane-wave PAW DFT in our DFT code. rev-vdW-DF2 made the structures and vibrations, from starts that learned potentials proposed, and r²SCAN+rVV10, optB88-vdW and RPBE are single points on those structures. optB88-vdW is close kin to rev-vdW-DF2, so their agreement shows little, and RPBE has no dispersion, so it binds large fragments too weakly. A star marks what is adsorbed. Each fragment is alone in its cell on a clean face, where a film that grows is crowded and rough. Energies are electronic, with no zero-point energy unless they say so. The slab is Al32Rh32, with its lowest 32 atoms held, in a cell of 1.01 nm² by 22.5 Å, with a dipole correction. Its k-mesh is 2×2 shifted for structures and 3×3 for energies, which are extrapolated from a Gaussian smearing of 0.2 eV. Each energy had a search for lower electronic states. rev-vdW-DF2's also tested for a magnet, and the other methods have spin only where it found one. Wavenumbers are with the slab held still, so by the reduced mass the stretch of a bond to one of its atoms is too low, by up to about half where that atom is much the lighter. Reactants and products are each at their lowest found, and apart, from runs that aren't among those timed here. Free molecules and solids were relaxed in rev-vdW-DF2 too, in cells and meshes of their own, and each method has one cutoff for them and the slab. Atoms count as bonded within 1.22 times the sum of their covalent radii plus 0.1 Å, and hollows of different stacking aren't told apart.", "search": "The learned potential PET-MAD began 18 scans and 40 guesses with the bonds half made, and refined the lowest, which it also tried at 24 other places. Another learned potential climbed from 32 copies of the lowest tops. DFT tried 1 of the lowest paths, and a lower one may exist. Moves between sites and conformers are taken to be faster than the step. One calculator jumped between all these structures, which is the likely cause of any warning on its trajectory's energy.", "known_errors": ["Against 15 barriers of small molecules on Ru, Rh, Ir and NiAl, derived from measurements (three are those of functionals that match molecular beams, one of them RPBE), the mean absolute error was 0.41 eV (46% of the mean size) in rev-vdW-DF2, 0.50 (55%) in r²SCAN+rVV10, 0.35 (39%) in optB88-vdW and 0.16 (18%) in RPBE. On average rev-vdW-DF2 put the 7 from the gas 0.56 eV (77%) too low, the 5 splittings on the surface 0.29 eV (31%) too low and the 3 recombinations 0.28 eV (22%) too high. In rev-vdW-DF2, 29 differences between them of over 0.2 eV (0.87 on average) were 58% off, and 86% had the right sign. So rev-vdW-DF2 missed our pass mark (0.2 eV and 25%, with differences under 50% off and 85% right in sign). RPBE met it. Trends between faces are barely tested. No measured case had a halogen, a precursor or a large ligand, or was on Mo or a silicide.", "A random 162 steps were searched again on PET-MAD alone, about three times as hard and from another seed. In rev-vdW-DF2 its top was over 0.1 eV lower (about 14% of a typical barrier) in 24, and that much higher in 11. Only 10 of the lower ones were converged saddles that lead to the products, and those were at most 0.5 eV lower.", "As a test of the program alone, VASP made r²SCAN+rVV10 single points on the same structures for 1099 steps of smaller fragments without spin. Its barriers differed from our DFT code's by a mean 0.004 eV (0.6% of their mean size), and by at most 0.03."], "outcome": "The top is a saddle that was converged on DFT's forces, with a negative curvature along its mode. DFT relaxations from its two sides gave the structures before and after it. Those could stop at 0.05 eV/Å, so either may be a shelf and no true minimum.", "top_above_the_reactants_eV": {"rev-vdW-DF2": 0.72, "r²SCAN+rVV10": 0.71, "optB88-vdW": 0.83, "RPBE": 0.86, "range": "0.15 eV, 19% of their mean size (0.12 eV without RPBE)"}, "top_above_the_free_molecule_eV": {"rev-vdW-DF2": -0.38, "r²SCAN+rVV10": -0.57, "optB88-vdW": -0.2, "RPBE": 0.4, "range": "0.97 eV, 250% of their mean size (0.37 eV without RPBE)", "signs": "differ, but only by RPBE's"}, "reaction_energy_eV": {"rev-vdW-DF2": 0.27, "r²SCAN+rVV10": 0.22, "optB88-vdW": 0.37, "RPBE": 0.41, "range": "0.19 eV, 60% of their mean size (0.15 eV without RPBE)", "signs": "agree"}, "rates": {"about": "By transition-state theory, at kT/h over the highest in free energy of the top and the two sides, with no tunnelling, diffusion or count of equivalent paths. Where two fragments meet, a constant is per site, and is to be multiplied by both coverages. The adsorbate's atoms vibrate harmonically on a rigid slab, with imaginary modes and those under 50 cm⁻¹ raised to that, which understates the entropy of what is loosely bound.", "°C": [200, 300, 400], "forward": {"rev-vdW-DF2_zero_point_change_to_the_top_eV": -0.17, "rev-vdW-DF2_prefactor_over_the_top_at_300_°C_per_s": "1.4e+12", "log10_rate_constant_per_s": {"rev-vdW-DF2": [6.2, 7.3, 8.0], "r²SCAN+rVV10": [6.3, 7.4, 8.1], "optB88-vdW": [5.0, 6.3, 7.2], "RPBE": [4.7, 6.1, 7.0], "range": [1.6, 1.3, 1.1], "range_without_RPBE": [1.3, 1.1, 0.9]}}, "backward": {"rev-vdW-DF2_zero_point_change_to_the_top_eV": 0.01, "rev-vdW-DF2_prefactor_over_the_top_at_300_°C_per_s": "9.6e+12", "log10_rate_constant_per_s": {"rev-vdW-DF2": [8.0, 8.9, 9.6], "r²SCAN+rVV10": [7.6, 8.6, 9.3], "optB88-vdW": [7.9, 8.8, 9.5], "RPBE": [8.1, 9.0, 9.6], "range": [0.5, 0.4, 0.3], "range_without_RPBE": [0.4, 0.3, 0.3]}}, "from_the_gas": {"about": "Of an ideal gas that is trapped at every collision, and then either leaves or takes this step, on 15 sites a nm².", "collisions_per_site_and_s_at_10_Pa": [15000.0, 14000.0, 13000.0], "log10_chance_per_collision": {"rev-vdW-DF2": [0.0, -0.2, -0.4], "r²SCAN+rVV10": [0.0, 0.0, 0.0], "optB88-vdW": [-0.9, -1.3, -1.6], "RPBE": [-7.3, -6.6, -6.1], "range": [7.3, 6.6, 6.1], "range_without_RPBE": [0.9, 1.3, 1.6]}}}, "in_rev-vdW-DF2": {"apart": {"C2H4*": "C to 1 Rh (×2)", "CH2CH*": "C to 1 Al and 2 Rh; C to 1 Rh", "H*": "H to 1 Al and 2 Rh"}, "along_the_path": {"before": {"eV_against_the_top_on_the_structures_mesh": -0.79, "parting_C1–H2_Å": 1.09, "bonded": "C to 1 Rh (×2)"}, "top": {"eV_against_the_top_on_the_structures_mesh": 0.0, "parting_C1–H2_Å": 1.71, "bonded": "C to 1 Al and 2 Rh; H to 1 Rh; C to 1 Rh"}, "after": {"eV_against_the_top_on_the_structures_mesh": -0.35, "parting_C1–H2_Å": 3.08, "bonded": "C to 1 Al and 2 Rh; H to 2 Rh; C to 1 Rh"}}, "at_the_top": {"bonds_to_the_slab_Å": {"C1–Rh(s)": [2.11, 2.2], "C1–Al(s)": [2.36], "H2–Rh(s)": [1.63], "C4–Rh(s)": [2.22]}, "own_bonds_Å": {"C1–H3": 1.11, "C1–C4": 1.43, "C4–H5": 1.09, "C4–H6": 1.09}, "bader_charge_e": -0.45, "bader_charges_e": {"C1": -0.4, "H2": -0.02, "H3": 0.02, "C4": -0.1, "H5": 0.04, "H6": 0.02}, "work_function_eV": {"clean": 5.05, "with_it": 4.59}, "d_band_centre_of_the_bonded_atoms_when_clean_eV": -1.61, "largest_move_of_a_slab_atom_Å": 0.22, "wavenumbers_cm-1": "713i 129 238 271 354 406 494 718 875 928 963 1183 1206 1445 1846 2852 2985 3067", "structure_Å": "C1 0.00 0.00 1.52; H2 0.37 1.67 1.64; H3 0.83 -0.52 2.04; C4 -1.28 -0.26 2.09; H5 -1.38 -1.08 2.81; H6 -1.99 0.56 2.26; Al(s) 1.36 -1.06 -0.08; Rh(s) -1.25 -0.92 -0.03; Rh(s) 0.36 1.45 0.03"}}, "notes": ["No barrier was sought between the gas and its adsorbed state."], "run_times": ["a search for a fragment's poses with the learned potential PET-MAD (70 atoms): 115 s on 16 vCPUs (AMD EPYC).", "a search for a step's saddles with the learned potential PET-MAD (70 atoms): 489 s on 16 vCPUs (AMD EPYC).", "rev-vdW-DF2 search for a saddle and its ends in our DFT code, with the learned potential PET-MAD choosing the steps (70 atoms): 814 s on 16 vCPUs (Intel Xeon).", "rev-vdW-DF2 relaxation of a slab in our DFT code (64 atoms): 21 s on 16 vCPUs (AMD EPYC).", "rev-vdW-DF2 single point on a slab in our DFT code, with a search for lower electronic states, 3 runs (64 to 70 atoms): 12 to 200 s each on 16 vCPUs (AMD EPYC, Intel Xeon).", "r²SCAN+rVV10 single point on a slab in our DFT code, with a search for lower electronic states, 2 runs (64 to 70 atoms): 55 to 76 s each on 16 vCPUs (AMD EPYC).", "optB88-vdW single point on a slab in our DFT code, with a search for lower electronic states, 2 runs (64 to 70 atoms): 19 to 31 s each on 16 vCPUs (AMD EPYC).", "RPBE single point on a slab in our DFT code, with a search for lower electronic states, 2 runs (64 to 70 atoms): 16 to 97 s each on 16 vCPUs (AMD EPYC, Intel Xeon).", "searches for saddles and their ends with a learned potential, and not DFT (70 atoms): 20 s on one shared H100.", "rev-vdW-DF2 force constants of an adsorbate by finite differences in our DFT code (70 atoms): 267 s on 16 vCPUs (AMD EPYC)."]}